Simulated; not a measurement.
{"formula": "CsLiCdBr4", "space_group": "P2_1/m", "property": "Bader charges", "method": {"name": "r²SCAN+rVV10, with Bader's analysis of the density", "program": "our DFT code", "known_error": "In our tests on over 100 crystals, our DFT code's and VASP's mean charges of an element differed by 0.01 e in the median, and by about 0.3 e at most, in perchlorates, where our DFT code's match a calculation with all the electrons."}, "notes": ["Sites are numbered by element in the order of the structure's list, and are given only where an element's atoms differ by 0.05 e or more.", "A Bader charge is not an oxidation state: in a salt it's usually smaller, and in an alloy it also counts how the atoms share the space.", "Our own script averages the atoms' charges, and gives any maximum of the density on a bond between two like atoms of a non-metal or metalloid to those atoms.", "The remaining notes are on the crystal's structure and ground state.", "The gap of a halide in r²SCAN+rVV10 is typically 25 to 35% too narrow, by our tests."], "structure": {"cell": {"a": 6.555, "b": 7.527, "c": 9.377, "beta": 103.91}, "sites": [["Cs", "2e", 0.234, 0.25, 0.072], ["Li", "2e", 0.3328, 0.25, 0.6763], ["Cd", "2e", 0.823, 0.25, 0.6301], ["Br", "2e", 0.4627, 0.25, 0.4486], ["Br", "2e", 0.6653, 0.25, 0.879], ["Br", "4f", 0.0993, -0.005, 0.7119]], "relaxed_in": "r²SCAN+rVV10", "starting_structure": "a calculated one from the Alexandria database"}, "values": {"mean_charges_e": {"Cs": 0.86, "Li": 0.89, "Cd": 1.03, "Br": -0.69}, "charges_of_unlike_sites_e": {"Br1": -0.65, "Br2": -0.76, "Br3": -0.68}, "mean_basin_volumes_Å3": {"Cs": 39.2, "Li": 3.7, "Cd": 20.0, "Br": 40.4}}, "ground_state": {"method": "r²SCAN+rVV10", "program": "our DFT code", "energy_above_hull_meV_per_atom": 61, "magnetic_order": "none"}, "run_times": {"this_property": ["Our DFT code, r²SCAN+rVV10 single point with Bader charges (14 atoms, 90 k-points): 12 s on 16 vCPUs (Intel Xeon)."]}}